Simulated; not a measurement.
{"formula": "Cs3Th2PuSe6", "space_group": "C2/m", "property": "plasma frequency and Fermi velocity", "method": {"name": "r²SCAN+rVV10", "program": "The DFT code and BoltzTraP2 26.3.1", "known_error": "In our tests on 28 metals, its plasma frequencies missed the measured ones by 13% in the median and were mostly too high, most of all in the magnets Fe and FeSn, at 1.7 and 2.6 times the measured."}, "notes": ["BoltzTraP2 interpolated the bands from 424 irreducible k-points. The sums over the Fermi surface are at 300 K, without spin–orbit coupling. The plasma frequency is Drude's, unscreened. All electrons are taken to have one mean free path λ, which isn't calculated. Correlations that make electrons heavier are left out.", "In reality an actinide's 5f bands are much changed by spin–orbit coupling and by correlation, which are left out, so these figures are only a rough guide wherever those bands reach the Fermi level.", "These are the figures of the magnetic order that is given, and can change much with that order.", "The remaining notes are on the crystal's structure and ground state.", "A partly filled 5f shell has several states in r²SCAN, and a calculation can end in one that is up to 0.1 eV per atom above the lowest, with another gap and another ranking of the magnetic orders. In our tests, r²SCAN's volumes for metals with moments on plutonium ran from 6% too small to 10% too large.", "The ground state's moments on plutonium are the spins alone, without the orbital moments that spin–orbit coupling brings. The real moments on plutonium, and their order, may be quite different, and in many such metals they vanish.", "DFT can miss strong correlation in the 5f bands of plutonium, so the real states at the Fermi level may be quite different.", "r²SCAN+rVV10 can give a metal moments that are too large, or that the real one lacks, and can choose the wrong order."], "values": {"plasma_frequency_eV": 1.76, "rms_fermi_velocity_1e5_m_per_s": 3.33, "resistivity_times_mean_free_path_1e-16_ohm_m2": 55.6, "lowest_plasma_frequency_eV": 1.32, "highest_plasma_frequency_eV": 1.94, "resistivity_times_mean_free_path_along_best_axis_1e-16_ohm_m2": 46.0, "resistivity_times_mean_free_path_along_worst_axis_1e-16_ohm_m2": 91.4, "spin_polarisation_of_current_percent": 20}, "structure": {"cell": {"a": 7.47, "b": 12.933, "c": 8.738, "beta": 106.54}, "sites": [["Cs", "2a", 0, 0, 0], ["Cs", "4g", 0, 0.3349, 0], ["Th", "4h", 0, 0.1669, 0.5], ["Pu", "2d", 0, 0.5, 0.5], ["Se", "4i", 0.2255, 0, 0.6932], ["Se", "8j", 0.2342, 0.3307, 0.694]], "relaxed_in": "r²SCAN+rVV10", "starting_structure": "a calculated one from the Alexandria database"}, "ground_state": {"method": "r²SCAN+rVV10", "program": "dft", "energy_above_hull_meV_per_atom": 12, "magnetic_order": "ferromagnetic"}, "notes_on_the_results": {"notes": ["The plasma frequency is 1.94 eV along b, 1.93 along a and 1.32 normal to the ab plane, with a root mean square of 1.76.", "The resistivity times λ is 46.0 × 10⁻¹⁶ Ω m² along b, 47.0 at 2° from a and 91.4 at 2° from the normal to the ab plane, with a harmonic mean of 55.6.", "The mean plasma frequency is 1.36 eV for the majority spin and 1.11 eV for the minority spin, which add in squares. In these sums the two spins have 0.23 and 0.13 states per eV and atom, with root-mean-square velocities of 3.25 and 3.47 × 10⁵ m/s. With one relaxation time, the current's spin polarisation is 20%, in favour of the majority spin.", "The remaining notes are on the crystal's structure and ground state.", "Spin–orbit coupling takes the ground state's density of states at the Fermi level from 0.39 to 0.53 per eV per atom."]}, "run_times": {"this_property": ["r²SCAN+rVV10 single point with band energies, 5 runs (12 atoms, 240 k-points, spin-polarised): from 2.5 min to 6.2 min (both of those: bands at 320 k-points) on 16 vCPUs, summing to 24 min.", "BoltzTraP2, band interpolation and Boltzmann transport, 3 runs (12 atoms, 10 bands): from 3 s (424 irreducible k-points) to 5 s (160 irreducible k-points) on 4 vCPUs (AMD EPYC), summing to 13 s.", "Together these used 6.3 vCPU-hours."]}}